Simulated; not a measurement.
{"formula": "Fe14IrGe", "space_group": "Cmmm", "property": "magnetocrystalline anisotropy and orbital moments", "method": {"name": "r²SCAN with spin–orbit coupling, in the projected form, by second variation, summed by tetrahedra, without the spins' canting", "program": "dft", "known_error": "On 20 ferromagnetic metals in our tests, given their measured structures and orders, it had the measured easy direction for 16 and the anisotropy constant within a factor of two for 10, but another order can reverse its sign. r²SCAN has no unique form for spins that can tilt. On 60 random magnets with small cells, in the DFT code but with smearing, older PAW data and coarser k-meshes, the spin–orbit part in its multicollinear form, which we trust less, differed from the projected form's by a median of 21%, and had the other sign for 6."}, "notes": ["These values belong to the calculated collinear order, which may well not be the real one, and another order would have others.", "The anisotropy field is 2K/M, the magnetic hardness is √(K/μ₀M²), and the bound on the energy product is for a coercivity as large as that field.", "With so heavy an element, second variation can be a third off a self-consistent result.", "The anisotropy is for 0 K, and includes the dipolar energy. We haven't tested the orbital moments against measurements.", "An element's sites are numbered as they come in the structure.", "The remaining notes are on the crystal's structure and ground state.", "r²SCAN puts the magnetic metals Cr, Fe and Co too low in energy beside many of their compounds, so one that has been made can seem unstable, most of all where that element is among its competing phases.", "The magnetic orders were compared without spin–orbit coupling, which is strong on Ir, and can change which is lowest.", "r²SCAN can give a metal moments that are too large, or that the real one lacks, and can choose the wrong order."], "values": {"anisotropy_constant_MJ_per_m3": 0.85, "anisotropy_energy_meV_per_magnetic_atom": 0.073, "easy_axis": "c", "hard_axis": "b", "direction_is_clear_of_the_k_point_error": true, "anisotropy_field_T": 0.93, "magnetic_hardness_parameter": 0.45, "bound_on_the_energy_product_kJ_per_m3": 1013, "spin_magnetisation_T": 2.3, "orbital_moments_μB": {"spins along c": {"Fe1": 0.052, "Fe2": 0.047, "Fe3": 0.053, "Fe4": 0.086, "Fe5": 0.054, "Fe6": 0.056, "Ir": 0.091}, "spins along a": {"Fe1": 0.053, "Fe2": 0.048, "Fe3": 0.054, "Fe4": 0.074, "Fe5": 0.054, "Fe6": 0.062, "Ir": 0.073}}}, "structure": {"cell": {"a": 5.842, "b": 8.176, "c": 8.13}, "sites": [["Fe", "2a", 0, 0, 0], ["Fe", "2b", 0.5, 0, 0], ["Fe", "4e", 0.25, 0.25, 0], ["Fe", "4f", 0.25, 0.25, 0.5], ["Fe", "8n", 0, 0.248, 0.25], ["Fe", "8o", 0.2505, 0, 0.2422], ["Ir", "2c", 0.5, 0, 0.5], ["Ge", "2d", 0, 0, 0.5]], "relaxed_in": "r²SCAN", "starting_structure": "a calculated one from the Alexandria database"}, "ground_state": {"method": "r²SCAN", "program": "dft", "energy_above_hull_meV_per_atom": 27, "magnetic_order": "ferromagnetic"}, "notes_on_the_results": {"notes": ["Spin–orbit coupling is added to the collinear state by second variation. In r²SCAN the spin moments within atomic spheres are Fe1 2.79, Fe2 2.74, Fe3 2.88, Fe4 2.78, Fe5 2.82, Fe6 2.84, Ir 0.80, Ge −0.09 μB. The magnetic atoms are taken to be those of Fe1, Fe2, Fe3, Fe4, Fe5 and Fe6.", "The easiest direction is c. Spins along a cost 0.073 meV per magnetic atom more, and along b, the hardest, 0.118. The barrier between the first two is K = 0.85 MJ/m³, to within about 0.03 from the k-points and how they are summed.", "In meV per magnetic atom, the energy along a less that along c is made of +0.078 from spin–orbit coupling in second variation with smearing, +0.001 from removing the smearing and −0.006 from the dipolar fields between the atoms (without a sample's shape). Half the change in each element's spin–orbit energy is Fe −0.021, Ir +0.108, Ge +0.001. That splits what two elements cause together equally between them, and would add up to the first part if second order were exact.", "Orbital moments are means over a site's atoms, projected on orthogonalised (Löwdin) atomic orbitals, in second variation, and positive where parallel to the atom's spin.", "The dipolar part is summed over the spin density of the run without spin–orbit coupling. It leaves out each atom's field on itself, taking an atom to be all the points that lie nearest to it.", "In its projected form, r²SCAN sees the spin density only along the direction that is being tested, so a tilt of the spins away from that direction has no exchange field. Symmetry lets the spins cant when they lie along some of these directions. The projected form leaves out the energy of that canting, which can exceed the whole anisotropy, and reverse its sign.", "The finest k-mesh has 6,912 points. The directions' energies are summed on it by tetrahedra, which have no smearing but converge more slowly with the k-mesh. The density, the spin and orbital moments and the elements' shares have a Gaussian smearing of 0.1 eV. The PAW data and the cutoff, of 627 eV, are the defaults of the DFT code."]}, "run_times": {"this_property": ["r²SCAN single point (16 atoms, 256 k-points, spin-polarised): 88 s on 8 vCPUs (Intel Xeon).", "NumPy and SciPy, dipolar sum over the spin density: 12 s on 8 vCPUs (Intel Xeon).", "r²SCAN single point with force-theorem magnetic anisotropy, continued from the converged state, 2 runs (16 atoms, 256 k-points, spin-polarised): 16 min (2,048-point k-mesh for the non-self-consistent bands) and 37 min (6,912-point k-mesh for the non-self-consistent bands) on 8 vCPUs (Intel Xeon).", "Together these used 7.2 vCPU-hours."]}}